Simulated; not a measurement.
{"formula": "GdFe3(BO3)4", "space_group": "R32", "property": "relaxed structure and ground state", "method": {"name": "vdW-DF2", "program": "VASP 6.6.1", "in_general": "The crystal is relaxed with density functional theory in VASP, a plane-wave PAW code, using vdW-DF2, a nonlocal van der Waals functional, with spin. DFT starts from a learned potential's guess (PET-MAD or PET-OMat) where that lies near the starting structure, and from the starting structure too where the guess goes far. A few collinear magnetic orders are tried wherever a moment survives, and the relaxation keeps the starting symmetry unless such an order lowers it. All this is at 0 K, for perfectly ordered crystals, without zero-point energy, spin–orbit coupling or a Hubbard U. VASP gives the energies, forces and stresses, and our own optimiser moves the atoms and the cell, with the stress corrected for the finite cutoff.", "caveats": ["This functional's exchange is a GGA's, which makes a magnetic insulator's gap far too narrow, or closes it. In our test rev-vdW-DF2 gave NiCl₂ 1.0 eV, where HSE06 gave 4.2."]}, "notes": ["This functional's exchange is a GGA's, which makes a magnetic insulator's gap far too narrow, or closes it. In our test rev-vdW-DF2 gave NiCl₂ 1.0 eV, where HSE06 gave 4.2."], "structure": {"cell": {"a": 9.749, "c": 7.817}, "sites": [["Gd", "3a", 0, 0, 0], ["Fe", "9d", 0.5474, 0, 0], ["B", "3b", 0, 0, 0.5], ["B", "9e", 0.4501, 0, 0.5], ["O", "9e", 0.5925, 0, 0.5], ["O", "9e", 0.8573, 0, 0.5], ["O", "18f", 0.0216, 0.2103, 0.1825]], "relaxed_in": "vdW-DF2", "starting_structure": "a measured one from the Crystallography Open Database", "before_relaxation": {"space_group": "R32", "cell": {"a": 9.52, "c": 7.544}, "sites": [["Gd", "3a", 0, 0, 0], ["Fe", "9d", 0.5499, 0, 0], ["B", "3b", 0, 0, 0.5], ["B", "9e", 0.4474, 0, 0.5], ["O", "9e", 0.5913, 0, 0.5], ["O", "9e", 0.8558, 0, 0.5], ["O", "18f", 0.0254, 0.2125, 0.1824]]}}, "values": {"volume_Å3_per_atom": 10.72, "density_g_per_cm3": 4.34, "formation_energy_eV_per_atom": -2.375, "band_gap_eV": 0.89, "least_direct_gap_eV": 0.94, "magnetic_order": "antiferromagnetic", "net_spin_moment_μB_per_formula_unit": 0.0, "largest_atomic_spin_moment_μB": 6.82}, "measured": ["Measured at 297 K: a = 9.520 Å and c = 7.544 Å (Klimin et al., Acta Crystallographica B, 2005; COD 2100206). The relaxed volume is 8.7% larger. In the measured cell, the relaxed fractional coordinates put every atom within 0.04 Å of its measured place."], "notes_on_the_results": {"notes": ["Relaxed GdFe₃(BO₃)₄: space group R32, 20 atoms in the primitive cell, 10.72 Å³ per atom, 4.34 g/cm³", "Neighbours: Gd has 6 O at 2.42 Å [distorted GdO₆ trigonal prism; 6 more O at 3.23 Å]. Fe has 6 O (2 at 2.02, 2 at 2.08 and 2 at 2.10 Å) [FeO₆ octahedron, angles 76 to 102°]. B1 and B2 have 3 O at 1.39 Å. O1 and O2 have 1 B at 1.39 Å and 2 Fe at 2.08 to 2.10 Å. O3 has 1 B at 1.39 Å, 1 Fe at 2.02 Å (B–O–Fe 131°) and 1 Gd at 2.42 Å. The shortest Fe–Fe distance is 3.29 Å and Gd–Fe 3.86 Å.", "Formation energy: −2.375 eV per atom, from hcp Gd (space group P6_3/mmc, antiferromagnetic in vdW-DF2, unlike the real metal), ferromagnetic bcc Fe (space group Im-3m), α-rhombohedral B (space group R-3m) and O₂ molecules.", "Magnetism: antiferromagnetic, with no net moment. Fe spins are opposed in all of the Fe–Fe pairs at 3.29 Å and in all at 4.46 Å. Gd spins are opposed in all of the Gd–Gd pairs at 6.20 Å and in none at 7.67 Å. The spins form alternating (001) layers, 2.6 Å apart. The moments within atomic spheres, whose radii are about 0.4 of each atom's shortest bond and so grow with it, are Gd ±6.82, Fe ±3.78, O3 ±0.08 μB.", "This is the lowest state found from ten collinear starts. On the structure relaxed from parallel spins, rougher runs with fewer k-points give the states these energies in meV per Gd or Fe atom, by the share of pairs that are opposed: this order (all of Fe–Fe at 3.28 Å, all at 4.47 Å and all of Fe–Gd at 3.86 Å), −66; all of Fe–Fe at 3.28 Å, all at 4.47 Å and none of Fe–Gd at 3.86 Å, −63; all of Fe–Fe at 3.28 Å, 1/3 at 4.47 Å and 2/3 of Fe–Gd at 3.86 Å, −57; Fe opposed to Gd (none of Fe–Fe at 3.28 Å, none at 4.47 Å and all of Fe–Gd at 3.86 Å), −4.0; parallel, 0. With each relaxed and with the full k-points, this state lies 64 meV per Gd or Fe atom below parallel spins. The list leaves out further states, from −51 up.", "Band gap (vdW-DF2): 0.89 eV, indirect. The least direct gap is 0.94 eV. That is in the zone of the magnetic cell, which is twice as large as the crystal's primitive cell and folds its bands."]}, "run_times": {"this_calculation": ["VASP, vdW-DF2 single point, 15 runs (spin-polarised): from 6.4 min (20 atoms, 3×3×3 k-mesh, light settings) to 56 min (40 atoms, 50 k-points) on 32 vCPUs, summing to 5.6 h.", "The learned potential PET-OMat, finite-difference Hessian to precondition DFT's relaxation, 2 runs: 10 s (20 atoms) and 11 s (40 atoms) on 4 vCPUs (AMD EPYC).", "VASP, vdW-DF2 relaxation, 2 runs (spin-polarised, 4 steps): 14 min (20 atoms, 54 k-points) and 48 min (40 atoms, 3×3×3 k-mesh) on 32 vCPUs (Intel Xeon).", "VASP, vdW-DF2 single point with band energies, 2 runs (40 atoms, 50 k-points, spin-polarised): 1.9 h (bands at 35 k-points) and 2.8 h (bands at 96 k-points) on 32 vCPUs (Intel Xeon).", "Together these used 361 vCPU-hours."]}}